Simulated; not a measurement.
{"formula": "Al11O15N", "space_group": "P1", "property": "effective masses", "method": {"name": "r²SCAN without spin–orbit coupling or phonons, as the bare bands' conductivity masses, averaged over each edge's carriers at 300 K", "program": "The DFT code and BoltzTraP2 26.3.1"}, "notes": ["A carrier's mass is the harmonic mean over directions.", "The distance to the next band is the least at one k-point, among the states within 0.1 eV of the edge.", "The calculated cell is nearly 2 copies of a smaller one. That folds the bands, so the next band can be the same one, brought from another wavevector.", "The remaining notes are on the crystal's structure and ground state.", "The gap in r²SCAN is typically 20 to 30% too narrow, by our tests."], "caution": "Some of these results are doubtful; see the notes after them.", "structure": {"cell": {"a": 5.58, "b": 5.642, "c": 7.872, "alpha": 89.84, "beta": 88.85, "gamma": 89.77}, "sites": [["Al", "1a", 0, 0, 0], ["Al", "1a", 0.0009, 0.4875, 0.0002], ["Al", "1a", 0.0144, 0.2455, 0.6168], ["Al", "1a", 0.031, 0.7396, 0.3555], ["Al", "1a", 0.2668, 0.2421, 0.2383], ["Al", "1a", 0.2721, 0.7498, 0.7372], ["Al", "1a", 0.5007, 0.745, 0.1191], ["Al", "1a", 0.5196, 0.2359, 0.8568], ["Al", "1a", 0.5342, 0.002, 0.4845], ["Al", "1a", 0.5327, 0.4884, 0.4743], ["Al", "1a", 0.7596, 0.7499, 0.7381], ["O", "1a", 0.0163, 0.9745, 0.7453], ["O", "1a", 0.0171, 0.5157, 0.7461], ["O", "1a", 0.0349, 0.4869, 0.2279], ["O", "1a", 0.0364, 0.9951, 0.2283], ["O", "1a", 0.2419, 0.7405, 0.9781], ["O", "1a", 0.2483, 0.2436, 0.9927], ["O", "1a", 0.2811, 0.2466, 0.4818], ["O", "1a", 0.283, 0.7342, 0.4968], ["O", "1a", 0.4969, 0.4889, 0.245], ["O", "1a", 0.4974, 0.9958, 0.2508], ["O", "1a", 0.516, 0.5079, 0.7297], ["O", "1a", 0.753, 0.2488, 0.4988], ["O", "1a", 0.7619, 0.7383, 0.4897], ["O", "1a", 0.7753, 0.7425, 0.9853], ["O", "1a", 0.7877, 0.2458, 0.972], ["N", "1a", 0.5149, 0.9736, 0.727]], "relaxed_in": "r²SCAN", "starting_structure": "a calculated one from the Materials Project"}, "values": {"electron_mass_mₑ": 0.4, "electron_masses_by_direction_mₑ": {"at 30° from the normal to the bc plane": 0.39, "at 48° from c": 0.41, "at 40° from b": 0.41}, "electron_density_of_states_mass_mₑ": 0.4, "effective_density_of_conduction_states_at_300_K_per_cm3": 6.3e+18, "distance_to_the_next_conduction_band_eV": 1.72, "hole_mass_mₑ": 3.4, "hole_masses_by_direction_mₑ": {"at 11° from the normal to the bc plane": 1.4, "at 32° from c": 7.2, "at 29° from b": 50}, "hole_density_of_states_mass_mₑ": 7.5, "effective_density_of_valence_states_at_300_K_per_cm3": 5.2e+20, "distance_to_the_next_valence_band_eV": 0.07}, "ground_state": {"method": "r²SCAN", "program": "dft", "energy_above_hull_meV_per_atom": 53, "magnetic_order": "none"}, "notes_on_the_results": {"on_the_method": {"known_error": "We have no test on bands as narrow as its holes', whose masses depend strongly on the functional, and whose real carriers often hop as small polarons, while in our tests the electrons' masses of 12 semiconductors were 8% off HSE06's."}}, "run_times": {"this_property": ["r²SCAN single point with band energies, 5 runs (27 atoms, 36 k-points): from 20 s (bands at 110 k-points) to 40 s (bands at 299 k-points) on 16 vCPUs (AMD EPYC), summing to 2.8 min.", "BoltzTraP2, band interpolation and Boltzmann transport (27 atoms, 5 bands, 645 irreducible k-points): 10 s on 4 vCPUs (AMD EPYC).", "Together these used 45 vCPU-minutes."]}}